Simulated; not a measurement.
{"formula": "NaTlCdTe2", "space_group": "C2/m", "property": "orbital make-up of the electronic states", "method": {"name": "r²SCAN+rVV10, with Löwdin's projections of the states", "program": "our DFT code", "known_error": "In our tests on 61 crystals, our DFT code and VASP agreed within 0.05 eV on a centre and 1 point on a share nine times in ten, but another choice of orbitals often changes a share by 10 to 60% of itself, and typically moves a centre by 0.1 eV, or by 0.3 for an early metal's d and 0.7 for a metal's p."}, "notes": ["Our DFT code projects the states on free atoms' orbitals, made orthogonal by Löwdin's method, and our own script averages over energy, so counts and shares are approximate.", "A shell's centre is the mean energy of the middle 80% of its filled states, over all its element's atoms, and its marks are the means around their 10% and 90% points. Its count includes its share of the bonds, so a formally empty shell has one too.", "In our tests against measurement (in arXiv:1505.05245 and arXiv:2007.11150), r²SCAN put the d states of Zn and Cd 1.6 to 3.2 eV too high.", "Energies are from the valence-band top, and states are counted down to −17 eV. A shell may have gaps between its marks, so its centre is a mean and needn't be a level. Weight in a distant band can pull a mark far out, and the centre too.", "The shares of the highest filled and the lowest empty state are means over any states that are degenerate with them. Those within 0.3 eV can differ, since a flatter band nearby can outweigh that state.", "These states are calculated without spin–orbit coupling, which would split Te 5p and Tl 6p.", "The remaining notes are on the crystal's structure and ground state.", "The gap in r²SCAN+rVV10 is typically 20 to 30% too narrow, by our tests.", "With spin–orbit coupling a gap in r²SCAN+rVV10 is usually too narrow, so it needn't be nearer the real one than the gap without."], "caution": "Some of these results are doubtful; see the notes after them.", "values": {"filled_shells": {"Tl 6s": {"electrons_per_atom": 1.9, "centre_eV": -4.82, "lower_mark_eV": -5.9, "upper_mark_eV": -0.9}, "Tl 6p": {"electrons_per_atom": 1.2, "centre_eV": null, "lower_mark_eV": null, "upper_mark_eV": -1.2}, "Cd 4d": {"electrons_per_atom": 10.0, "centre_eV": -8.57, "lower_mark_eV": -8.9, "upper_mark_eV": -8.4}, "Te 5s": {"electrons_per_atom": 1.8, "centre_eV": -10.63, "lower_mark_eV": -11.3, "upper_mark_eV": -7.9}, "Te 5p": {"electrons_per_atom": 4.9, "centre_eV": -1.88, "lower_mark_eV": -4.3, "upper_mark_eV": -0.7}}, "shares_within_0.3_eV_of_the_valence_band_top_percent": {"Te 5p": 78, "Tl 6s": 16, "Tl 6p": 2, "Cd 4d": 1, "Te 5s": 1, "the rest": 3}, "shares_within_0.3_eV_of_the_conduction_band_bottom_percent": {"Tl 6p": 31, "Te 5p": 13, "Te 5s": 10, "Tl 6s": 1, "the rest": 44}, "shares_of_the_highest_filled_state_percent": {"Te 5p": 77, "Tl 6s": 18, "Cd 4d": 1, "Te 5s": 1, "the rest": 2}, "shares_of_the_lowest_empty_state_percent": {"Tl 6p": 31, "Te 5s": 9, "Te 5p": 9, "Tl 6s": 1, "the rest": 50}}, "structure": {"cell": {"a": 17.791, "b": 4.781, "c": 8.831, "beta": 118.79}, "sites": [["Na", "4i", 0.0808, 0, 0.2368], ["Tl", "4i", 0.2488, 0, 0.7566], ["Cd", "4i", 0.4381, 0, 0.2758], ["Te", "4i", 0.1197, 0, 0.9313], ["Te", "4i", 0.3758, 0, 0.5213]], "relaxed_in": "r²SCAN+rVV10", "starting_structure": "a calculated one from the Alexandria database"}, "ground_state": {"method": "r²SCAN+rVV10", "program": "our DFT code", "energy_above_hull_meV_per_atom": 18, "magnetic_order": "none"}, "notes_on_the_results": {"notes": ["Part of Tl 6p lies far down, among the s bands, which pull its lower mark down to −10.8 eV, and can pull its centre too, which comes out at −3.51 eV, so neither is given as a value.", "The rest of the states lies in shells that aren't named, such as most elements' outer s, or in no orbital, as between the atoms. At the conduction-band bottom it is so large that the named shells are a poor description. Most metals' empty p shells aren't projected on, so their neighbours' counts and shares take in part of that weight.", "The remaining notes are on the crystal's structure and ground state.", "The crystal's relaxation moved far from the starting structure."]}, "run_times": {"this_property": ["Our DFT code, r²SCAN+rVV10 single point with density of states (10 atoms, 144 k-points, 1,008-point k-mesh for the density of states): 74 s on 16 vCPUs (Intel Xeon)."]}}